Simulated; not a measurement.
{"formula": "Ca6Sn2Ge", "space_group": "P-62m", "property": "phonon spectrum", "method": {"name": "harmonic phonons by finite displacements in r²SCAN", "program": "The DFT code for the forces and phonopy 4.13 for the interpolation, with our own scripts for the force constants and sums", "known_error": "In our tests on crystals that r²SCAN makes metals without moments, the entropy at 298 K was typically 2% from the measured one and at worst 13% too low (13 crystals), the highest optical frequency at Γ, without any longitudinal shift, typically 4% and at worst 14% (14), and the zone's boundary wasn't tested."}, "notes": ["The force constants are from frozen waves at 4 distinct wavevectors, on a superlattice that is at least 9 Å across.", "The electrons are smeared by 0.15 eV, which weakens any anomaly that comes from the Fermi surface.", "On a superlattice under 10 Å across the displacements may be off by 5% or more, since it has few of the long waves on which they rest.", "The sums over the modes are given whether or not the crystal survives to each temperature, and leave out anharmonicity, thermal expansion and the electrons' part.", "The k-points can move a metal's low modes far: in our tests a denser mesh raised one by half in one metal, and made a large imaginary one real in another.", "An instability that the Fermi surface causes between the calculated wavevectors could be missed, as could a weak one to a uniform strain.", "The Debye temperature is that of a Debye spectrum with the same mean frequency, and can lie far from the usual one, which rests on the sound waves.", "The dispersion's lines are in the reciprocal axes of the conventional cell, and run from Γ up to the wave that doubles the primitive cell. A point with * is interpolated, which is least sure for the lowest branches, and can make a real mode imaginary. On a superlattice under 10 Å across, a low mode with * can be off by half or more, as one was in our test of HfVGe.", "The values leave out spin–orbit coupling."], "caution": "Some of these results are doubtful; see the notes after them.", "values": {"has_imaginary_modes": false, "highest_frequency_cm-1": 234, "optical_frequencies_at_gamma_cm-1": [61, 80, 99, 99, 107, 111, 111, 118, 119, 119, 130, 130, 134, 134, 143, 146, 146, 180, 180, 186, 190, 196, 196, 230], "frequencies_at_zone_boundary_cm-1": {"A": [52, 52, 76, 78, 78, 91, 95, 95, 107, 107, 115, 115, 120, 120, 131, 134, 148, 149, 164, 164, 165, 174, 176, 176, 207, 207, 225], "M": [54, 54, 57, 65, 68, 83, 88, 90, 110, 110, 113, 123, 124, 125, 126, 137, 138, 151, 156, 166, 170, 178, 182, 185, 207, 213, 234], "L": [61, 62, 66, 76, 81, 89, 92, 94, 97, 108, 113, 116, 116, 122, 126, 130, 130, 156, 158, 161, 172, 176, 184, 201, 206, 207, 221]}, "dispersion_cm-1": {"(ζ, 0, 0)": {"ζ = 0": [0, 0, 0, 61, 80, 99, 99, 107, 111, 111, 118, 119, 119, 130, 130, 134, 134, 143, 147, 147, 180, 180, 186, 190, 196, 196, 230], "ζ = 1/4*": [33, 33, 51, 60, 81, 82, 86, 106, 112, 113, 120, 121, 123, 124, 129, 133, 139, 140, 152, 158, 177, 179, 184, 187, 202, 206, 232], "ζ = 1/2": [54, 54, 57, 65, 68, 83, 88, 90, 110, 110, 113, 123, 124, 125, 126, 137, 138, 151, 156, 166, 170, 178, 182, 185, 207, 213, 234]}, "(ζ, ζ, 0)": {"ζ = 0": [0, 0, 0, 61, 80, 99, 99, 107, 111, 111, 118, 119, 119, 130, 130, 134, 134, 143, 147, 147, 180, 180, 186, 190, 196, 196, 230], "ζ = 1/3*": [54, 56, 56, 62, 62, 83, 100, 100, 104, 110, 117, 117, 119, 119, 138, 138, 140, 147, 162, 162, 169, 181, 181, 181, 212, 212, 234], "ζ = 1/2": [54, 54, 57, 65, 68, 83, 88, 90, 110, 110, 113, 123, 124, 125, 126, 137, 138, 151, 156, 166, 170, 178, 182, 185, 207, 213, 234]}, "(0, 0, ζ)": {"ζ = 0": [0, 0, 0, 61, 80, 99, 99, 107, 111, 111, 118, 119, 119, 130, 130, 134, 134, 143, 147, 147, 180, 180, 186, 190, 196, 196, 230], "ζ = 1/4*": [51, 51, 68, 69, 79, 79, 101, 101, 107, 112, 112, 116, 124, 124, 126, 126, 126, 158, 160, 160, 172, 177, 177, 186, 203, 203, 226], "ζ = 1/2": [52, 52, 76, 78, 78, 91, 95, 95, 107, 107, 115, 115, 120, 120, 131, 134, 148, 149, 164, 164, 165, 174, 176, 176, 207, 207, 225]}}, "density_of_states": {"bin_width_cm-1": 20, "percent_of_modes": [0, 1, 5, 12, 11, 16, 18, 8, 11, 7, 8, 4]}, "mean_frequency_cm-1": 130, "mean_frequency_by_element_cm-1": {"Ca": 146, "Sn": 90, "Ge": 115}, "debye_temperature_of_the_mean_frequency_K": 249, "widest_gap_cm-1": 7, "branch_groups": [{"branches": 26, "range_cm-1": [0, 213], "kinetic_energy_percent": {"Ca": 66, "Sn": 23, "Ge": 11}}, {"branches": 1, "range_cm-1": [220, 234], "kinetic_energy_percent": {"Ca": 96}}], "zero_point_energy_meV_per_atom": 24.2, "vibrational_free_energy_meV_per_atom": {"50 K": 23, "100 K": 18, "200 K": -5, "298 K": -41, "600 K": -192, "1000 K": -454}, "vibrational_entropy_J_per_K_mol_atoms": {"50 K": 4.9, "100 K": 14.9, "200 K": 29.6, "298 K": 39.0, "600 K": 56.1, "1000 K": 68.8}, "isochoric_heat_capacity_J_per_K_mol_atoms": {"50 K": 9.9, "100 K": 18.6, "200 K": 23.0, "298 K": 24.0, "600 K": 24.7, "1000 K": 24.9}, "isochoric_specific_heat_at_298_K_J_per_g_K": 0.393, "mean_on_site_force_constant_N_per_m": {"Ca": 55, "Sn": 65, "Ge": 63}, "rms_displacement_along_one_axis_at_298_K_Å": {"Ca": 0.117, "Sn": 0.107, "Ge": 0.111}, "rms_displacement_along_one_axis_at_0_K_Å": {"Ca": 0.057, "Sn": 0.043, "Ge": 0.048}, "rms_displacement_by_axis_at_298_K_Å": {"Ca": {"c": 0.118, "perpendicular to c": 0.117}, "Sn": {"c": 0.12, "perpendicular to c": 0.099}, "Ge": {"c": 0.09, "perpendicular to c": 0.12}}}, "structure": {"cell": {"a": 8.243, "c": 4.709}, "sites": [["Ca", "3f", 0.2473, 0, 0], ["Ca", "3g", 0.5864, 0, 0.5], ["Sn", "2c", "1/3", "2/3", 0], ["Ge", "1b", 0, 0, 0.5]], "relaxed_in": "r²SCAN", "starting_structure": "a calculated one from the Alexandria database"}, "ground_state": {"method": "r²SCAN", "program": "dft", "energy_above_hull_meV_per_atom": 34, "magnetic_order": "none"}, "notes_on_the_results": {"notes": ["The zone's boundary is listed only where a wave doubles the cell. The softest mode there has 66% of its kinetic energy on Ca and 34% on Ge. Ge moves furthest.", "It's calculated as a metal, without LO–TO splitting, so if the real crystal has a gap, the top of each band of modes may be too low.", "The remaining notes are on the crystal's structure and ground state.", "In r²SCAN, a gap as narrow as this crystal's is often half the real one, or less."]}, "run_times": {"this_property": ["r²SCAN single point (9 atoms, 360 k-points): 33 s on 4 vCPUs (AMD EPYC).", "r²SCAN single point, 28 runs: from 22 s (9 atoms, 360 k-points) to 80 s (18 atoms, 180 k-points) on 16 vCPUs, summing to 24 min.", "phonopy, phonon spectrum and thermal properties from given force constants (9 atoms): 5 s on 4 vCPUs (AMD EPYC).", "phonopy, phonon density of states from given force constants (9 atoms): 3 s on 4 vCPUs (AMD EPYC).", "phonopy, phonon dispersion from given force constants (9 atoms): 4 s on 4 vCPUs (AMD EPYC).", "Together these used 6.6 vCPU-hours."]}}